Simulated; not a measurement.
{"formula": "SiSe2", "space_group": "Ibam", "property": "relaxed structure and ground state", "method": {"name": "r²SCAN+rVV10", "program": "dft", "in_general": "The crystal is relaxed with density functional theory in a plane-wave PAW code, using r²SCAN+rVV10, with spin. That is r²SCAN, a meta-GGA functional, with the nonlocal rVV10 term for dispersion forces. DFT starts from a learned potential's guess (PET-MAD or PET-OMat) where that lies near the starting structure, and from the starting structure too where the guess goes far. A few collinear magnetic orders are tried wherever a moment survives, and the relaxation keeps the starting symmetry unless such an order lowers it. All this is at 0 K, for perfectly ordered crystals, without zero-point energy, spin–orbit coupling or a Hubbard U."}, "values": {"volume_Å3_per_atom": 27.98, "density_g_per_cm3": 3.68, "formation_energy_eV_per_atom": -0.489, "cohesive_energy_eV_per_atom": 3.9, "band_gap_eV": 2.01, "least_direct_gap_eV": 2.22, "magnetic_order": "none"}, "structure": {"cell": {"a": 5.999, "b": 9.57, "c": 5.849}, "sites": [["Si", "4a", 0, 0, 0.25], ["Se", "8j", 0.2146, 0.1244, 0]], "relaxed_in": "r²SCAN+rVV10", "starting_structure": "a measured one from the Crystallography Open Database", "before_relaxation": {"space_group": "Ibam", "cell": {"a": 5.998, "b": 9.669, "c": 5.851}, "sites": [["Si", "4a", 0, 0, 0.25], ["Se", "8j", 0.2116, 0.1234, 0]]}}, "measured": ["Measured at an unlisted temperature: a = 5.998 Å, b = 9.669 Å and c = 5.851 Å (Peters and Krebs, Acta Crystallographica B 38, 1270, 1982; COD 2107125). The relaxed volume is 1.0% smaller. In the measured cell, the relaxed fractional coordinates put every atom within 0.02 Å of its measured place."], "notes_on_the_results": {"notes": ["Relaxed SiSe₂: space group Ibam, 6 atoms in the primitive cell, 27.98 Å³ per atom, 3.68 g/cm³", "Neighbours: Si has 4 Se at 2.28 Å [SiSe₄ tetrahedron, angles 100 to 117°]. Se has 2 Si at 2.28 Å (80° apart). The shortest Si–Si distance is 2.92 Å.", "The strongest bonds, judged by their lengths, form chains, and the shortest contact between those is Se–Se at 3.81 Å.", "Formation energy: −0.489 eV per atom, from Si (space group Fd-3m) and trigonal Se (space group P3_121).", "Magnetism: no moments survive from a start with parallel spins.", "Band gap (r²SCAN+rVV10): 2.01 eV, indirect, from a point near k = (0.6, 0, 0) to the zone-boundary point k = (0, 1, 0). The least direct gap is 2.22 eV, at the zone-boundary point k = (0, 1, 0). Here k is in the reciprocal axes of the conventional cell."]}, "run_times": {"this_calculation": ["r²SCAN+rVV10 single point (6 atoms, 48 k-points, spin-polarised): 7 s on 4 vCPUs (Intel Xeon Platinum 8488C).", "r²SCAN+rVV10 relaxation, 2 runs (6 atoms): 10 s (48 k-points, 8 steps) and 12 s (245 k-points, 6 steps) on 4 vCPUs (Intel Xeon 6975P-C).", "r²SCAN+rVV10 single point with band energies, 2 runs (6 atoms, 72 k-points): 6 s (bands at 11 k-points) and 8 s (bands at 78 k-points) on 4 vCPUs.", "Together these used 2.9 vCPU-minutes."]}}